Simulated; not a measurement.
{"formula": "C13H11N3O", "space_group": "P-1", "property": "effective masses", "method": {"name": "r²SCAN+rVV10 without spin–orbit coupling or phonons, as the bare bands' conductivity masses, averaged over each edge's carriers at 300 K", "program": "The DFT code and BoltzTraP2 26.3.1"}, "notes": ["A carrier's mass is the harmonic mean over directions.", "The distance to the next band is the least at one k-point, among the states within 0.1 eV of the edge.", "A density-of-states mass gives the effective density of states at 300 K, and can lie under the conductivity mass where a band isn't parabolic.", "Values are capped at 50 mₑ. A heavier mass is only rough, and the interpolation's noise can make it far too light.", "Coordinates of k are in the reciprocal axes of the conventional cell.", "The remaining notes are on the crystal's structure and ground state.", "In a crystal of molecules, the gap in r²SCAN+rVV10 was typically 35 to 45% narrower than by G₀W₀ in our tests."], "values": {"electron_mass_mₑ": 4.6, "electron_masses_by_direction_mₑ": {"at 5° from a": 2.0, "at 9° from the normal to the ac plane": 6.6, "normal to the ab plane": "over 50"}, "electron_density_of_states_mass_mₑ": 4.8, "effective_density_of_conduction_states_at_300_K_per_cm3": 2.7e+20, "conduction_bottom_at": "zone-boundary point k = (0.5, 0, 0.5)", "distance_to_the_next_conduction_band_eV": 0.11, "hole_mass_mₑ": 15, "hole_masses_by_direction_mₑ": {"at 6° from the normal to the bc plane": 7.7, "at 6° from b": 23, "at 4° from the normal to the ab plane": 50}, "hole_density_of_states_mass_mₑ": 9.7, "effective_density_of_valence_states_at_300_K_per_cm3": 7.5e+20, "valence_top_at": "zone-boundary point k = (0, 0, 0.5)", "distance_to_the_next_valence_band_eV": 0.02}, "structure": {"cell": {"a": 6.581, "b": 6.687, "c": 13.063, "alpha": 81.61, "beta": 84.72, "gamma": 66.98}, "sites": [["C", "2i", -0.0029, 0.3927, 0.3571], ["C", "2i", 0.0115, 0.1206, 0.1928], ["C", "2i", 0.0617, 0.2242, 0.009], ["C", "2i", 0.1145, 0.0203, 0.2937], ["C", "2i", 0.1124, 0.1489, 0.3699], ["C", "2i", 0.1479, 0.1251, 0.1049], ["C", "2i", 0.1725, 0.671, 1.0019], ["C", "2i", 0.2009, 0.2342, 0.9212], ["C", "2i", 0.2156, 0.7885, 0.8186], ["C", "2i", 0.2297, 0.7949, 0.311], ["C", "2i", 0.2287, 0.0393, 0.4588], ["C", "2i", 0.3354, 0.7034, 0.4035], ["C", "2i", 0.3807, 0.8005, 0.735], ["H", "2i", 0.0238, 0.4645, 0.279], ["H", "2i", 0.0554, 0.4638, 0.4124], ["H", "2i", 0.1817, 0.5569, 0.6298], ["H", "2i", 0.2371, 0.6942, 0.2517], ["H", "2i", 0.2354, 0.1337, 0.5187], ["H", "2i", 0.3257, 0.0494, 0.1123], ["H", "2i", 0.3319, 0.7909, 0.659], ["H", "2i", 0.3959, 0.959, 0.7318], ["H", "2i", 0.4231, 0.5273, 0.4198], ["H", "2i", 0.4656, 0.6049, 0.9175], ["H", "2i", 0.4573, 0.3272, 0.2486], ["O", "2i", 0.2651, 0.5658, 0.0829], ["N", "2i", 0.2956, 0.6927, 0.9128], ["N", "2i", 0.3173, 0.2435, 0.85], ["N", "2i", 0.3367, 0.8232, 0.4766]], "relaxed_in": "r²SCAN+rVV10", "starting_structure": "a measured one from the Crystallography Open Database"}, "ground_state": {"method": "r²SCAN+rVV10", "program": "dft", "energy_above_hull_meV_per_atom": 202, "magnetic_order": "none"}, "notes_on_the_results": {"notes": ["Electrons, whose edge lies at the zone-boundary point k = (0.5, 0, 0.5): 2.00 mₑ at 5° from a, 6.57 at 9° from the normal to the ac plane and 620 normal to the ab plane, with a harmonic mean of 4.59. Their density-of-states mass, with all bands and valleys, is 4.84 mₑ. At the edge's own wavevector, the next band lies 0.32 eV higher. Among the states within 0.1 eV of the edge, that vertical distance falls to about 0.11 eV."], "on_the_method": {"known_error": "We have no test on crystals of molecules or on bands as narrow as its electrons' and holes', whose masses depend strongly on the functional, and whose real carriers often hop as small polarons."}}, "run_times": {"this_property": ["r²SCAN+rVV10 single point with band energies, 4 runs (56 atoms, 24 k-points): from 15 s (bands at 62 k-points) to 41 s (bands at 320 k-points) on 16 vCPUs (AMD EPYC), summing to 2.1 min.", "BoltzTraP2, band interpolation and Boltzmann transport (56 atoms, 6 bands, 324 irreducible k-points): 4 s on 4 vCPUs (AMD EPYC).", "Together these used 34 vCPU-minutes."]}}